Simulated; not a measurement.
{"formula": "Gd2B5", "space_group": "P2_1/c", "property": "magnetic ground state among collinear orders", "method": {"name": "r²SCAN", "program": "dft", "known_error": "On compounds whose moments are Gd's in our tests, it told rightly whether a magnet has a net moment or is an antiferromagnet in 74 of 88, and gave a net moment to 14 of the 68 antiferromagnets. Its competing phases and elements may have used one too. Put on one zero, their energies agreed within 0.13 meV per atom in nine of ten, but about one magnetic run in fifty ended in another state."}, "notes": ["The moments are spins alone, and a site's is that within a sphere whose radius is about 0.4 of its atom's shortest bond.", "A label such as Gd1 counts that element's sites, in the structure's order.", "r²SCAN can choose the wrong magnetic order in a metal."], "caution": "Some of these results are doubtful; see the notes after them.", "values": {"magnetic_order": "antiferromagnetic", "kind_of_order_is_decided_in_this_method": true, "net_moment_μB_per_formula_unit": 0.0, "site_moments_μB": {"Gd1": [7.03, -7.03], "Gd2": [7.03, -7.03]}, "list_of_orders": [{"order": "spins opposed in none of the Gd1–Gd2 pairs at 3.65 Å and all at 3.68 Å", "energy_meV_per_magnetic_atom": -9.3}, {"order": "the ground state's order (spins opposed in half of the Gd1–Gd2 pairs at 3.65 Å and none at 3.68 Å)", "energy_meV_per_magnetic_atom": -8.7}, {"order": "spins opposed in half of the Gd1–Gd2 pairs at 3.65 Å and 1/4 at 3.68 Å", "energy_meV_per_magnetic_atom": -1.9}, {"order": "parallel spins", "energy_meV_per_magnetic_atom": 0}, {"order": "spins opposed in all of the Gd1–Gd2 pairs at 3.65 Å and none at 3.68 Å", "energy_meV_per_magnetic_atom": 13.9}]}, "structure": {"cell": {"a": 7.126, "b": 7.163, "c": 7.178, "beta": 102.23}, "sites": [["Gd", "4e", 0.2317, 0.191, 0.1301], ["Gd", "4e", 0.2399, 0.6844, 0.2569], ["B", "4e", 0.0775, 0.5069, 0.9298], ["B", "4e", 0.3157, 0.5016, 0.9623], ["B", "4e", 0.4971, 0.1728, 0.4603], ["B", "4e", 0.4972, 0.5386, 0.8266], ["B", "4e", 0.4996, 0.5901, 0.5902]], "relaxed_in": "r²SCAN", "starting_structure": "a measured one from the Crystallography Open Database"}, "ground_state": {"method": "r²SCAN", "program": "dft", "energy_above_hull_meV_per_atom": 0}, "notes_on_the_results": {"notes": ["By their coarse meshes of k-points, the list's energies can be several meV off.", "Spins are parallel out to 3.62 Å, and opposed in all of the Gd1–Gd2 pairs at 3.65 Å and in none at 3.68 Å.", "This is the lowest state found from 52 collinear starts. The list's distances and energies, per Gd, are from rougher runs with fewer k-points, on the structure relaxed from parallel spins. With the two compared states relaxed and with the full k-points, this state lies 9.8 meV per Gd below parallel spins. The order that is lowest in the list has no final run to set against this one, so the pattern of the opposed spins is in doubt. The list leaves out further states, from +0.8 up."]}}